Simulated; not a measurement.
{"property": "migration barrier, by several methods", "host": "BAs", "host_structure": "zinc-blende", "defect": "interstitial K", "charge": 1, "unpaired_electrons": 0, "definition": "The highest point of the lowest path that was found on which the guest can travel without end in at least one direction, counted from the defect's lowest form (a form is a relaxed local minimum), at a fixed charge and spin. As for diffusion in equilibrium, the path needn't pass through that form, though a guest that starts there has to get out of it first. The guest may take a host atom's site while that atom stays beside it (within 3.3 Å for the lowest form, unless the path has a lower one, and about 4.7 Å on the way, or 0.3 Å more in the larger cell). It leaves out the energy to form the defect, and any trapping at others. That path is r²SCAN's, for travel in all three dimensions. Only this charge was tried. It needn't be the stable one at a given Fermi level.", "in_every_method": "The structures are r²SCAN's, in fixed supercells on the host's r²SCAN lattice, and the other methods' values are at those. A method shares the doubts of those that it builds on. There is no zero-point, thermal or spin–orbit term, and the two functionals have no added dispersion term. The values are for supercells with no spin polarisation, and a state with opposite moments on two parts of the defect can be lower. A charged cell has a uniform background, and no correction, which would nearly cancel in a barrier.", "check_against_measurements": "Only the two functionals were set against measurements of anything like this defect. The search can miss a lower form or path, which no later method would mend, and a measured barrier can include trapping or be along a harder direction.", "methods": [{"method": "r²SCAN", "program": "dft", "how": "Plane-wave PAW DFT, on the host's r²SCAN lattice, with the supercell fixed and all atoms free. Forms were relaxed from many starts and joined by climbing-image elastic bands, in r²SCAN at 420 eV, in 64 sites with 2×2×2 k-points. The search then went on from its low forms and hops in 216 sites with one mean-value k-point. In all it took 74 relaxations and 45 bands in r²SCAN. r²SCAN's barrier is from single points on the deciding structures, at 520 eV with 2×2×2 k-points. Those runs were made earlier, and aren't among the times below.", "known_error": "It missed 10 loosely measured barriers of interstitials, most in nitrides, by 0.43 eV on average (at worst 1.15 too low).", "barrier_eV": 1.27}, {"method": "HSE06", "program": "dft", "how": "r²SCAN's value, plus the change from r²SCAN to HSE06 in self-consistent single points, in 64 sites at 520 eV with 2×2×2 k-points.", "known_error": "With its own structures it did about as well as r²SCAN on those.", "barrier_eV": 1.36}, {"method": "RPA+ on r²SCAN's orbitals", "program": "dft", "how": "r²SCAN's value, plus the change from r²SCAN to exact exchange with random-phase correlation and a local short-range correction, evaluated once on r²SCAN's orbitals. That is for the whole cell of 64 sites at 500 eV, without the cores' correlation, at the one k-point (½, ½, 0).", "known_error": "It wasn't checked on this sort of defect, and was no nearer than r²SCAN to other guests' measured barriers. Another k-point moved its change by up to 0.24 eV in a test with a small gap, and by 0.03 or less in four others.", "doubts": ["Some of these results are doubtful; see the notes after them."], "barrier_eV": 1.26, "each_run_with_its_scf": ["17.4 minutes on 32 vCPUs, with 18 GiB", "11.2 minutes on 32 vCPUs, with 18 GiB"], "notes_on_the_results": {"doubts": ["r²SCAN's gap at that k-point is only 0.41 eV in one structure, and the RPA is unsure at small gaps."]}}, {"method": "RPA+ on HSE06's orbitals", "program": "dft", "how": "HSE06's value, plus the change from HSE06 to exact exchange with random-phase correlation and a local short-range correction, evaluated once on HSE06's orbitals. That is for the whole cell of 64 sites at 500 eV, without the cores' correlation, at the one k-point (½, ½, 0).", "known_error": "It wasn't checked on this sort of defect, and was no nearer than r²SCAN to other guests' measured barriers. Other k-points moved its change by up to 0.05 eV in five hops in Si and Ge.", "barrier_eV": 1.32, "each_run_with_its_scf": ["23.1 minutes on 32 vCPUs, with 21 GiB", "14.8 minutes on 32 vCPUs, with 21 GiB"]}, {"method": "CCSD(T) embedded in RPA+", "program": "dft", "how": "The value in RPA+ on HSE06's orbitals, plus the change when coupled cluster with singles, doubles and perturbative triples replaces it for 80 electrons on and around 1 K, 6 B and 4 As, in the same cell and at the same k-point. It keeps about 8 to 11 virtual natural orbitals for each occupied one, with an MP2 correction for more. The rest of the crystal stays in RPA+.", "known_error": "It wasn't checked on this sort of defect, and was no nearer than r²SCAN to other guests' measured barriers. A larger region or more virtual orbitals moved it by up to 0.03 eV in five simple closed-shell hops.", "doubts": ["Some of these results are doubtful; see the notes after them."], "barrier_eV": 1.31, "each_run_with_its_scf_and_rpa": ["92.6 minutes on 60 vCPUs, with 41 GiB", "81.2 minutes on 60 vCPUs, with 41 GiB"], "notes_on_the_results": {"doubts": ["The region's orbitals weren't clearly set apart from the rest in both structures, so the two regions may not be alike."]}}], "warnings_in_those_runs": {"correlation_precision": "With these settings, the correlated method runs partly below double precision."}, "structures": {"about": "r²SCAN's places in the smaller cell, in Å, of the atoms near the change, at the minimum and then at the saddle, where like atoms are paired by nearness. The saddle needn't lie beside the minimum, so the arrows needn't show a single hop, and an atom's periodic image may be nearer to the guest than the place that is shown. A star marks CCSD(T)'s region.", "unit_cell_ang": [[4.784, 0.0, 0.0], [0.0, 4.784, 0.0], [0.0, 0.0, 4.784]], "supercell_ang": [[0.0, 0.0, 9.568], [9.568, 0.0, 0.0], [0.0, 9.568, 0.0]], "atoms": ["K* 0.00 0.00 0.00 → -0.15 -0.43 0.15", "B* -1.31 -1.31 1.31 → -1.73 -0.81 1.73", "As* 0.00 -2.57 0.00 → 0.32 -2.84 -0.32", "As* -2.46 -2.45 2.45 → -2.43 -2.47 2.43", "B* -1.22 -3.64 -1.22 → -1.20 -3.69 -1.28", "B* 1.22 -3.64 1.22 → 1.28 -3.69 1.20", "As* -2.57 0.00 0.00 → -2.66 0.11 0.06", "As* 0.00 0.00 2.57 → -0.06 0.11 2.66", "B* 1.31 -1.31 -1.31 → 1.37 -1.33 -1.37", "B* -1.31 1.31 -1.31 → -1.26 1.25 -1.22", "B* 1.31 1.31 1.31 → 1.22 1.25 1.26", "As 2.57 0.00 0.00 → 2.49 -0.01 -0.02", "As 0.00 0.00 -2.57 → 0.02 -0.01 -2.49", "As 0.00 2.57 0.00 → -0.01 2.44 0.01", "B -3.61 -1.19 3.60 → -3.59 -1.15 3.59", "B -3.64 1.22 1.22 → -3.72 1.30 1.26", "B -1.22 1.22 3.64 → -1.26 1.30 3.72", "As 2.42 -4.78 0.00 → 2.45 -4.84 0.01", "As 0.00 -4.78 -2.42 → -0.01 -4.84 -2.45", "As 2.45 -2.45 -2.45 → 2.50 -2.47 -2.50", "B -3.61 -3.60 1.20 → -3.60 -3.60 1.17", "B -1.20 -3.60 3.60 → -1.17 -3.60 3.60", "As -4.78 0.00 2.42 → -4.83 0.02 2.42", "As -2.42 0.00 4.78 → -2.42 0.02 4.83", "As -2.42 -4.78 0.00 → -2.39 -4.79 -0.01", "As 0.00 -4.78 2.42 → 0.01 -4.79 2.39"]}, "run_times": ["r²SCAN single point, in the DFT code, 2 runs (65 atoms): 15 to 17 s each on 16 vCPUs (AMD EPYC).", "HSE06 single point, in the DFT code, 2 runs (65 atoms): 68 to 89 s each on 16 vCPUs (AMD EPYC).", "RPA+ single point on r²SCAN's orbitals, in the DFT code, 2 runs (65 atoms): 675 to 1,047 s each on 32 vCPUs (AMD EPYC).", "RPA+ single point on HSE06's orbitals, in the DFT code, 2 runs (65 atoms): 893 to 1,389 s each on 32 vCPUs (AMD EPYC, Intel Xeon).", "CCSD(T) within RPA+ single point on HSE06's orbitals, in the DFT code, 2 runs (65 atoms): 4,877 to 5,556 s each on 60 vCPUs (Intel Xeon)."]}